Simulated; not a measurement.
{"series": "exchange with a surface group, as the reaction changes (crystal: GaAs; face: (111)A-2×2; cover of the other sites: none; other atom's group: H; at a surface Ga atom)", "what_changes": "the reaction", "about": "These values are gathered from the members' own records, and the series may have further members that aren't given here. A pair of members is compared in the methods that have both. The methods disagree on it if two put it in opposite orders, each by more than any stated margin, and it's otherwise too close to tell if one is within that margin. Signs are counted likewise. A percentage is null where the mean size is within the margin. Agreement between methods doesn't show that they're right.", "quantities": [{"quantity": "the barrier from the lowest earlier minimum on the surface to the saddle, in eV", "methods_and_checks": ["Plane-wave PAW DFT on slabs in the DFT code, with no zero-point terms. A learned potential proposed the structures, r²SCAN+rVV10 converged them, and any other method is a single point on those. This sort of step hasn't been checked against measurements. Where 17 of our saddles' energies from the gas were set against experiments, mostly for small molecules on silicon and metals, r²SCAN+rVV10 was off by 0.38 eV on average (70% of their mean size), and too low in 16. On the same structures the error was 0.30 eV (55%) in rev-vdW-DF2, 0.28 eV (51%) in RPBE. RPBE has no dispersion term, so can put a state that dispersion binds, as it does a large adsorbed molecule, far too high. The methods' agreement is therefore also counted without it."], "members": [{"member": "AsH₂C(CH₃)₃(g) + CH₃* → AsHC(CH₃)₃* + CH₄(g)", "r²SCAN+rVV10": 1.11, "HSE06-D3(BJ)": 1.15, "rev-vdW-DF2": 1.08, "RPBE": 1.18, "ωB97M-V": 1.36}, {"member": "AsH₂C(CH₃)₃(g) + Cl* → AsHC(CH₃)₃* + HCl(g)", "note": "The path rises with no saddle."}, {"member": "AsH₃(g) + CH₃* → AsH₂* + CH₄(g)", "r²SCAN+rVV10": 0.99, "HSE06-D3(BJ)": 1.02, "rev-vdW-DF2": 1.0, "RPBE": 1.11, "ωB97M-V": 1.25}, {"member": "AsH₃(g) + Cl* → AsH₂* + HCl(g)", "note": "Its own record lists a doubt. It counts from the gas bound at another site.", "r²SCAN+rVV10": 1.36, "HSE06-D3(BJ)": 1.43, "rev-vdW-DF2": 1.24, "RPBE": 1.31, "ωB97M-V": 1.62}, {"member": "H₂(g) + CH₃* → H* + CH₄(g)", "r²SCAN+rVV10": 1.44, "HSE06-D3(BJ)": 1.49, "rev-vdW-DF2": 1.45, "RPBE": 1.58, "ωB97M-V": 1.75}, {"member": "H₂(g) + Cl* → H* + HCl(g)", "r²SCAN+rVV10": 0.95, "HSE06-D3(BJ)": 0.98, "rev-vdW-DF2": 0.94, "RPBE": 1.05, "ωB97M-V": 1.16}, {"member": "PH₃(g) + CH₃* → PH₂* + CH₄(g)", "r²SCAN+rVV10": 1.11, "HSE06-D3(BJ)": 1.14, "rev-vdW-DF2": 1.09, "RPBE": 1.18, "ωB97M-V": 1.36}, {"member": "PH₃(g) + Cl* → PH₂* + HCl(g)", "note": "The path rises with no saddle."}], "agreement": {"margin": 0.03, "all methods but RPBE": {"on_each_member's_sign": {"agree": 6, "disagree": 0}, "on_each_pair's_order": {"agree": 14, "disagree": 0, "too_close_to_tell": 1}}, "all methods": {"on_each_member's_sign": {"agree": 6, "disagree": 0}, "on_each_pair's_order": {"agree": 14, "disagree": 0, "too_close_to_tell": 1}}, "HSE06-D3(BJ) against r²SCAN+rVV10": {"on_each_member's_sign": {"agree": 6, "disagree": 0}, "on_each_pair's_order": {"agree": 14, "disagree": 0, "too_close_to_tell": 1}, "mean_difference": 0.0417, "mean_absolute_difference_as_percent_of_the_mean_size": 3.6, "mean_absolute_difference_in_changes_between_members_as_percent_of_their_mean_size": 7.6}, "rev-vdW-DF2 against r²SCAN+rVV10": {"on_each_member's_sign": {"agree": 6, "disagree": 0}, "on_each_pair's_order": {"agree": 14, "disagree": 0, "too_close_to_tell": 1}, "mean_difference": -0.0267, "mean_absolute_difference_as_percent_of_the_mean_size": 2.9, "mean_absolute_difference_in_changes_between_members_as_percent_of_their_mean_size": 21.9}, "ωB97M-V against r²SCAN+rVV10": {"on_each_member's_sign": {"agree": 6, "disagree": 0}, "on_each_pair's_order": {"agree": 14, "disagree": 0, "too_close_to_tell": 1}, "mean_difference": 0.257, "mean_absolute_difference_as_percent_of_the_mean_size": 22.1, "mean_absolute_difference_in_changes_between_members_as_percent_of_their_mean_size": 15.2}, "RPBE against r²SCAN+rVV10": {"on_each_member's_sign": {"agree": 6, "disagree": 0}, "on_each_pair's_order": {"agree": 14, "disagree": 0, "too_close_to_tell": 1}, "mean_difference": 0.075, "mean_absolute_difference_as_percent_of_the_mean_size": 7.9, "mean_absolute_difference_in_changes_between_members_as_percent_of_their_mean_size": 31.7}}}, {"quantity": "the largest rise on the whole way from the reactants to the products, any desorption included, in eV", "methods_and_checks": ["Plane-wave PAW DFT on slabs in the DFT code, with no zero-point terms. A learned potential proposed the structures, r²SCAN+rVV10 converged them, and any other method is a single point on those. This sort of step hasn't been checked against measurements. Where 17 of our saddles' energies from the gas were set against experiments, mostly for small molecules on silicon and metals, r²SCAN+rVV10 was off by 0.38 eV on average (70% of their mean size), and too low in 16. On the same structures the error was 0.30 eV (55%) in rev-vdW-DF2, 0.28 eV (51%) in RPBE. RPBE has no dispersion term, so can put a state that dispersion binds, as it does a large adsorbed molecule, far too high. The methods' agreement is therefore also counted without it."], "members": [{"member": "AsH₂C(CH₃)₃(g) + CH₃* → AsHC(CH₃)₃* + CH₄(g)", "r²SCAN+rVV10": 1.11, "HSE06-D3(BJ)": 1.15, "rev-vdW-DF2": 1.08, "RPBE": 1.18, "ωB97M-V": 1.36}, {"member": "AsH₂C(CH₃)₃(g) + Cl* → AsHC(CH₃)₃* + HCl(g)", "note": "No saddle was found.", "r²SCAN+rVV10": 1.63, "HSE06-D3(BJ)": 1.67, "rev-vdW-DF2": 1.39, "RPBE": 1.03, "ωB97M-V": 1.63}, {"member": "AsH₃(g) + CH₃* → AsH₂* + CH₄(g)", "r²SCAN+rVV10": 0.99, "HSE06-D3(BJ)": 1.02, "rev-vdW-DF2": 1.0, "RPBE": 1.11, "ωB97M-V": 1.25}, {"member": "AsH₃(g) + Cl* → AsH₂* + HCl(g)", "note": "Its own record lists a doubt. It counts from the gas bound at another site.", "r²SCAN+rVV10": 1.66, "HSE06-D3(BJ)": 1.7, "rev-vdW-DF2": 1.44, "RPBE": 1.31, "ωB97M-V": 1.71}, {"member": "H₂(g) + CH₃* → H* + CH₄(g)", "r²SCAN+rVV10": 1.44, "HSE06-D3(BJ)": 1.49, "rev-vdW-DF2": 1.45, "RPBE": 1.62, "ωB97M-V": 1.75}, {"member": "H₂(g) + Cl* → H* + HCl(g)", "r²SCAN+rVV10": 1.29, "HSE06-D3(BJ)": 1.3, "rev-vdW-DF2": 1.24, "RPBE": 1.08, "ωB97M-V": 1.27}, {"member": "PH₃(g) + CH₃* → PH₂* + CH₄(g)", "r²SCAN+rVV10": 1.11, "HSE06-D3(BJ)": 1.14, "rev-vdW-DF2": 1.09, "RPBE": 1.18, "ωB97M-V": 1.36}, {"member": "PH₃(g) + Cl* → PH₂* + HCl(g)", "note": "No saddle was found.", "r²SCAN+rVV10": 1.61, "HSE06-D3(BJ)": 1.63, "rev-vdW-DF2": 1.41, "RPBE": 1.02, "ωB97M-V": 1.59}], "agreement": {"margin": 0.03, "all methods but RPBE": {"on_each_member's_sign": {"agree": 8, "disagree": 0}, "on_each_pair's_order": {"agree": 18, "disagree": 5, "too_close_to_tell": 5}}, "all methods": {"on_each_member's_sign": {"agree": 8, "disagree": 0}, "on_each_pair's_order": {"agree": 10, "disagree": 13, "too_close_to_tell": 5}}, "HSE06-D3(BJ) against r²SCAN+rVV10": {"on_each_member's_sign": {"agree": 8, "disagree": 0}, "on_each_pair's_order": {"agree": 25, "disagree": 0, "too_close_to_tell": 3}, "mean_difference": 0.0325, "mean_absolute_difference_as_percent_of_the_mean_size": 2.4, "mean_absolute_difference_in_changes_between_members_as_percent_of_their_mean_size": 4.7}, "rev-vdW-DF2 against r²SCAN+rVV10": {"on_each_member's_sign": {"agree": 8, "disagree": 0}, "on_each_pair's_order": {"agree": 21, "disagree": 2, "too_close_to_tell": 5}, "mean_difference": -0.0925, "mean_absolute_difference_as_percent_of_the_mean_size": 7.2, "mean_absolute_difference_in_changes_between_members_as_percent_of_their_mean_size": 38.7}, "ωB97M-V against r²SCAN+rVV10": {"on_each_member's_sign": {"agree": 8, "disagree": 0}, "on_each_pair's_order": {"agree": 19, "disagree": 5, "too_close_to_tell": 4}, "mean_difference": 0.135, "mean_absolute_difference_as_percent_of_the_mean_size": 10.7, "mean_absolute_difference_in_changes_between_members_as_percent_of_their_mean_size": 52.1}, "RPBE against r²SCAN+rVV10": {"on_each_member's_sign": {"agree": 8, "disagree": 0}, "on_each_pair's_order": {"agree": 11, "disagree": 13, "too_close_to_tell": 4}, "mean_difference": -0.164, "mean_absolute_difference_as_percent_of_the_mean_size": 20.2, "mean_absolute_difference_in_changes_between_members_as_percent_of_their_mean_size": 118.0}}}, {"quantity": "the saddle's energy from the gas, in eV", "methods_and_checks": ["Plane-wave PAW DFT on slabs in the DFT code, with no zero-point terms. A learned potential proposed the structures, r²SCAN+rVV10 converged them, and any other method is a single point on those. This sort of step hasn't been checked against measurements. Where 17 of our saddles' energies from the gas were set against experiments, mostly for small molecules on silicon and metals, r²SCAN+rVV10 was off by 0.38 eV on average (70% of their mean size), and too low in 16. On the same structures the error was 0.30 eV (55%) in rev-vdW-DF2, 0.28 eV (51%) in RPBE. RPBE has no dispersion term, so can put a state that dispersion binds, as it does a large adsorbed molecule, far too high. The methods' agreement is therefore also counted without it."], "members": [{"member": "AsH₂C(CH₃)₃(g) + CH₃* → AsHC(CH₃)₃* + CH₄(g)", "r²SCAN+rVV10": 0.2, "HSE06-D3(BJ)": 0.02, "rev-vdW-DF2": 0.34, "RPBE": 1.17, "ωB97M-V": 0.42}, {"member": "AsH₂C(CH₃)₃(g) + Cl* → AsHC(CH₃)₃* + HCl(g)", "note": "The path rises with no saddle."}, {"member": "AsH₃(g) + CH₃* → AsH₂* + CH₄(g)", "r²SCAN+rVV10": 0.49, "HSE06-D3(BJ)": 0.36, "rev-vdW-DF2": 0.61, "RPBE": 1.11, "ωB97M-V": 0.74}, {"member": "AsH₃(g) + Cl* → AsH₂* + HCl(g)", "note": "Its own record lists a doubt.", "r²SCAN+rVV10": 0.69, "HSE06-D3(BJ)": 0.61, "rev-vdW-DF2": 0.72, "RPBE": 1.19, "ωB97M-V": 0.95}, {"member": "H₂(g) + CH₃* → H* + CH₄(g)", "r²SCAN+rVV10": 1.38, "HSE06-D3(BJ)": 1.41, "rev-vdW-DF2": 1.4, "RPBE": 1.62, "ωB97M-V": 1.66}, {"member": "H₂(g) + Cl* → H* + HCl(g)", "r²SCAN+rVV10": 0.87, "HSE06-D3(BJ)": 0.87, "rev-vdW-DF2": 0.88, "RPBE": 1.08, "ωB97M-V": 1.06}, {"member": "PH₃(g) + CH₃* → PH₂* + CH₄(g)", "r²SCAN+rVV10": 0.46, "HSE06-D3(BJ)": 0.39, "rev-vdW-DF2": 0.58, "RPBE": 1.07, "ωB97M-V": 0.76}, {"member": "PH₃(g) + Cl* → PH₂* + HCl(g)", "note": "The path rises with no saddle."}], "agreement": {"margin": 0.03, "all methods but RPBE": {"on_each_member's_sign": {"agree": 5, "disagree": 0, "too_close_to_tell": 1}, "on_each_pair's_order": {"agree": 14, "disagree": 0, "too_close_to_tell": 1}}, "all methods": {"on_each_member's_sign": {"agree": 5, "disagree": 0, "too_close_to_tell": 1}, "on_each_pair's_order": {"agree": 7, "disagree": 4, "too_close_to_tell": 4}}, "HSE06-D3(BJ) against r²SCAN+rVV10": {"on_each_member's_sign": {"agree": 5, "disagree": 0, "too_close_to_tell": 1}, "on_each_pair's_order": {"agree": 14, "disagree": 0, "too_close_to_tell": 1}, "mean_difference": -0.0717, "mean_absolute_difference_as_percent_of_the_mean_size": 12.0, "mean_absolute_difference_in_changes_between_members_as_percent_of_their_mean_size": 19.8}, "rev-vdW-DF2 against r²SCAN+rVV10": {"on_each_member's_sign": {"agree": 6, "disagree": 0}, "on_each_pair's_order": {"agree": 14, "disagree": 0, "too_close_to_tell": 1}, "mean_difference": 0.0733, "mean_absolute_difference_as_percent_of_the_mean_size": 10.8, "mean_absolute_difference_in_changes_between_members_as_percent_of_their_mean_size": 14.2}, "ωB97M-V against r²SCAN+rVV10": {"on_each_member's_sign": {"agree": 6, "disagree": 0}, "on_each_pair's_order": {"agree": 14, "disagree": 0, "too_close_to_tell": 1}, "mean_difference": 0.25, "mean_absolute_difference_as_percent_of_the_mean_size": 36.7, "mean_absolute_difference_in_changes_between_members_as_percent_of_their_mean_size": 10.1}, "RPBE against r²SCAN+rVV10": {"on_each_member's_sign": {"agree": 6, "disagree": 0}, "on_each_pair's_order": {"agree": 7, "disagree": 4, "too_close_to_tell": 4}, "mean_difference": 0.525, "mean_absolute_difference_as_percent_of_the_mean_size": 77.0, "mean_absolute_difference_in_changes_between_members_as_percent_of_their_mean_size": 68.9}}}, {"quantity": "the adsorption energy, in eV", "methods_and_checks": ["Plane-wave PAW DFT on slabs in the DFT code, with no zero-point terms. A learned potential proposed the structures, r²SCAN+rVV10 converged them, and any other method is a single point on those. This sort of step hasn't been checked against measurements. Where 17 of our saddles' energies from the gas were set against experiments, mostly for small molecules on silicon and metals, r²SCAN+rVV10 was off by 0.38 eV on average (70% of their mean size), and too low in 16. On the same structures the error was 0.30 eV (55%) in rev-vdW-DF2, 0.28 eV (51%) in RPBE. RPBE has no dispersion term, so can put a state that dispersion binds, as it does a large adsorbed molecule, far too high. The methods' agreement is therefore also counted without it."], "members": [{"member": "AsH₂C(CH₃)₃(g) + CH₃* → AsHC(CH₃)₃* + CH₄(g)", "r²SCAN+rVV10": -0.91, "HSE06-D3(BJ)": -1.13, "rev-vdW-DF2": -0.73, "RPBE": -0.01, "ωB97M-V": -0.93}, {"member": "AsH₂C(CH₃)₃(g) + Cl* → AsHC(CH₃)₃* + HCl(g)", "r²SCAN+rVV10": -1.11, "HSE06-D3(BJ)": -1.32, "rev-vdW-DF2": -0.92, "RPBE": -0.17, "ωB97M-V": -1.13}, {"member": "AsH₃(g) + CH₃* → AsH₂* + CH₄(g)", "r²SCAN+rVV10": -0.51, "HSE06-D3(BJ)": -0.66, "rev-vdW-DF2": -0.38, "RPBE": 0.0, "ωB97M-V": -0.5}, {"member": "AsH₃(g) + Cl* → AsH₂* + HCl(g)", "note": "Its own record lists a doubt.", "r²SCAN+rVV10": -0.68, "HSE06-D3(BJ)": -0.82, "rev-vdW-DF2": -0.53, "RPBE": -0.12, "ωB97M-V": -0.68}, {"member": "H₂(g) + CH₃* → H* + CH₄(g)", "r²SCAN+rVV10": -0.06, "HSE06-D3(BJ)": -0.08, "rev-vdW-DF2": -0.05, "RPBE": 0.04, "ωB97M-V": -0.08}, {"member": "H₂(g) + Cl* → H* + HCl(g)", "r²SCAN+rVV10": -0.08, "HSE06-D3(BJ)": -0.11, "rev-vdW-DF2": -0.07, "RPBE": 0.03, "ωB97M-V": -0.11}, {"member": "PH₃(g) + CH₃* → PH₂* + CH₄(g)", "r²SCAN+rVV10": -0.65, "HSE06-D3(BJ)": -0.76, "rev-vdW-DF2": -0.51, "RPBE": -0.11, "ωB97M-V": -0.6}, {"member": "PH₃(g) + Cl* → PH₂* + HCl(g)", "r²SCAN+rVV10": -0.84, "HSE06-D3(BJ)": -0.93, "rev-vdW-DF2": -0.68, "RPBE": -0.26, "ωB97M-V": -0.79}], "agreement": {"margin": 0.03, "all methods but RPBE": {"on_each_member's_sign": {"agree": 8, "disagree": 0}, "on_each_pair's_order": {"agree": 26, "disagree": 0, "too_close_to_tell": 2}}, "all methods": {"on_each_member's_sign": {"agree": 4, "disagree": 1, "too_close_to_tell": 3}, "on_each_pair's_order": {"agree": 20, "disagree": 4, "too_close_to_tell": 4}}, "HSE06-D3(BJ) against r²SCAN+rVV10": {"on_each_member's_sign": {"agree": 8, "disagree": 0}, "on_each_pair's_order": {"agree": 26, "disagree": 0, "too_close_to_tell": 2}, "mean_difference": -0.121, "mean_absolute_difference_as_percent_of_the_mean_size": 20.0, "mean_absolute_difference_in_changes_between_members_as_percent_of_their_mean_size": 20.0}, "rev-vdW-DF2 against r²SCAN+rVV10": {"on_each_member's_sign": {"agree": 8, "disagree": 0}, "on_each_pair's_order": {"agree": 26, "disagree": 0, "too_close_to_tell": 2}, "mean_difference": 0.121, "mean_absolute_difference_as_percent_of_the_mean_size": 20.0, "mean_absolute_difference_in_changes_between_members_as_percent_of_their_mean_size": 17.7}, "ωB97M-V against r²SCAN+rVV10": {"on_each_member's_sign": {"agree": 8, "disagree": 0}, "on_each_pair's_order": {"agree": 26, "disagree": 0, "too_close_to_tell": 2}, "mean_difference": 0.0025, "mean_absolute_difference_as_percent_of_the_mean_size": 4.1, "mean_absolute_difference_in_changes_between_members_as_percent_of_their_mean_size": 8.1}, "RPBE against r²SCAN+rVV10": {"on_each_member's_sign": {"agree": 4, "disagree": 1, "too_close_to_tell": 3}, "on_each_pair's_order": {"agree": 20, "disagree": 4, "too_close_to_tell": 4}, "mean_difference": 0.53, "mean_absolute_difference_as_percent_of_the_mean_size": 87.6, "mean_absolute_difference_in_changes_between_members_as_percent_of_their_mean_size": 80.4}}}, {"quantity": "the reaction energy, in eV", "methods_and_checks": ["Plane-wave PAW DFT on slabs in the DFT code, with no zero-point terms. A learned potential proposed the structures, r²SCAN+rVV10 converged them, and any other method is a single point on those. This sort of step hasn't been checked against measurements. Where 17 of our saddles' energies from the gas were set against experiments, mostly for small molecules on silicon and metals, r²SCAN+rVV10 was off by 0.38 eV on average (70% of their mean size), and too low in 16. On the same structures the error was 0.30 eV (55%) in rev-vdW-DF2, 0.28 eV (51%) in RPBE. RPBE has no dispersion term, so can put a state that dispersion binds, as it does a large adsorbed molecule, far too high. The methods' agreement is therefore also counted without it."], "members": [{"member": "AsH₂C(CH₃)₃(g) + CH₃* → AsHC(CH₃)₃* + CH₄(g)", "r²SCAN+rVV10": -1.03, "HSE06-D3(BJ)": -1.19, "rev-vdW-DF2": -1.01, "RPBE": -0.64, "ωB97M-V": -1.01}, {"member": "AsH₂C(CH₃)₃(g) + Cl* → AsHC(CH₃)₃* + HCl(g)", "r²SCAN+rVV10": 0.52, "HSE06-D3(BJ)": 0.35, "rev-vdW-DF2": 0.47, "RPBE": 0.85, "ωB97M-V": 0.5}, {"member": "AsH₃(g) + CH₃* → AsH₂* + CH₄(g)", "r²SCAN+rVV10": -0.94, "HSE06-D3(BJ)": -1.05, "rev-vdW-DF2": -0.92, "RPBE": -0.89, "ωB97M-V": -0.9}, {"member": "AsH₃(g) + Cl* → AsH₂* + HCl(g)", "note": "Its own record lists a doubt.", "r²SCAN+rVV10": 0.6, "HSE06-D3(BJ)": 0.48, "rev-vdW-DF2": 0.55, "RPBE": 0.6, "ωB97M-V": 0.61}, {"member": "H₂(g) + CH₃* → H* + CH₄(g)", "r²SCAN+rVV10": -0.33, "HSE06-D3(BJ)": -0.34, "rev-vdW-DF2": -0.3, "RPBE": -0.46, "ωB97M-V": -0.35}, {"member": "H₂(g) + Cl* → H* + HCl(g)", "r²SCAN+rVV10": 1.21, "HSE06-D3(BJ)": 1.19, "rev-vdW-DF2": 1.18, "RPBE": 1.02, "ωB97M-V": 1.16}, {"member": "PH₃(g) + CH₃* → PH₂* + CH₄(g)", "r²SCAN+rVV10": -0.76, "HSE06-D3(BJ)": -0.84, "rev-vdW-DF2": -0.74, "RPBE": -0.72, "ωB97M-V": -0.71}, {"member": "PH₃(g) + Cl* → PH₂* + HCl(g)", "r²SCAN+rVV10": 0.78, "HSE06-D3(BJ)": 0.69, "rev-vdW-DF2": 0.73, "RPBE": 0.76, "ωB97M-V": 0.8}], "agreement": {"margin": 0.03, "all methods but RPBE": {"on_each_member's_sign": {"agree": 8, "disagree": 0}, "on_each_pair's_order": {"agree": 28, "disagree": 0}}, "all methods": {"on_each_member's_sign": {"agree": 8, "disagree": 0}, "on_each_pair's_order": {"agree": 24, "disagree": 4}}, "HSE06-D3(BJ) against r²SCAN+rVV10": {"on_each_member's_sign": {"agree": 8, "disagree": 0}, "on_each_pair's_order": {"agree": 28, "disagree": 0}, "mean_difference": -0.095, "mean_absolute_difference_as_percent_of_the_mean_size": 12.3, "mean_absolute_difference_in_changes_between_members_as_percent_of_their_mean_size": 6.7}, "rev-vdW-DF2 against r²SCAN+rVV10": {"on_each_member's_sign": {"agree": 8, "disagree": 0}, "on_each_pair's_order": {"agree": 28, "disagree": 0}, "mean_difference": -0.0113, "mean_absolute_difference_as_percent_of_the_mean_size": 4.4, "mean_absolute_difference_in_changes_between_members_as_percent_of_their_mean_size": 4.0}, "ωB97M-V against r²SCAN+rVV10": {"on_each_member's_sign": {"agree": 8, "disagree": 0}, "on_each_pair's_order": {"agree": 28, "disagree": 0}, "mean_difference": 0.00625, "mean_absolute_difference_as_percent_of_the_mean_size": 3.7, "mean_absolute_difference_in_changes_between_members_as_percent_of_their_mean_size": 3.9}, "RPBE against r²SCAN+rVV10": {"on_each_member's_sign": {"agree": 8, "disagree": 0}, "on_each_pair's_order": {"agree": 24, "disagree": 4}, "mean_difference": 0.0587, "mean_absolute_difference_as_percent_of_the_mean_size": 18.6, "mean_absolute_difference_in_changes_between_members_as_percent_of_their_mean_size": 22.6}}}]}